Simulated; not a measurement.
{"formula": "La5Sc4", "space_group": "I4/mmm", "property": "relaxed structure and formation energy", "method": {"name": "r²SCAN", "program": "dft", "known_error": "On alloys and other crystals with few anions or none in our tests, it missed measured formation enthalpies by 0.05 eV per atom and volumes by 1.5% on average. Its competing phases and elements may have used any of our builds. Put on one zero, their energies agreed within 0.13 meV per atom in nine of ten, but about one magnetic run in fifty ended in another state."}, "notes": ["A learned potential took the relaxation's first steps, and DFT finished it. No distortion of lower symmetry was looked for, except any that an order of spins or orbitals brings, so the crystal may be unstable against one.", "The hull is built from a list of measured and predicted phases of these elements, in the same method. Most of those were relaxed by a learned potential and then loosely by DFT, which in a few left the potential's cell as it was.", "In our tests the cohesive energies of 22 transition metals missed by 0.4 eV per atom on average, and a compound carries its elements' errors in proportion.", "The states at the Fermi level are averaged over about 0.1 eV.", "A label such as La1 counts that element's sites, in the structure's order.", "The formation energy is relative to double hcp La and hcp Sc (ferromagnetic in r²SCAN, unlike the real metal; the moments lower that metal by about 40 meV per Sc atom).", "Our list of phases has no other structure of this formula, so none was compared.", "r²SCAN can give a metal moments that are too large, or that the real one lacks, and can choose the wrong order."], "values": {"formation_energy_eV_per_atom": 0.084, "energy_above_hull_meV_per_atom": 84, "cohesive_energy_eV_per_atom": 3.89, "band_gap_eV": 0.0, "states_at_fermi_level_per_eV_per_atom": 1.36, "unenhanced_sommerfeld_coefficient_mJ_per_K2_per_mol_of_atoms": 3.21, "density_g_per_cm3": 5.05, "volume_Å3_per_atom": 31.92, "magnetic_order": "ferrimagnetic", "kind_of_order_is_decided_in_this_method": true, "net_moment_μB_per_formula_unit": 3.02, "dimensions_of_bonding": 3, "is_polar": false, "nearest_neighbours_Å": {"Sc–Sc": 3.21, "La–La": 3.52}, "neighbours": {"La1": "8 La at 3.56 Å and 4 Sc at 3.77 Å [cuboctahedron]", "La2": "6 La (2 at 3.52, 2 at 3.56 and 2 at 3.61 Å) and 6 Sc (2 at 3.58 and 4 at 3.65 Å) [cuboctahedron]", "Sc": "5 Sc (1 at 3.21 and 4 at 3.37 Å) and 7 La (2 at 3.58, 4 at 3.65 and 1 at 3.77 Å) [cuboctahedron]"}, "lowest_mixture_of_other_formulas": [{"formula": "La", "share_of_atoms": 0.556}, {"formula": "Sc", "share_of_atoms": 0.444}], "energy_above_that_mixture_meV_per_atom": 84}, "structure": {"cell": {"a": 10.755, "c": 4.967}, "sites": [["La", "2a", 0, 0, 0], ["La", "8h", 0.332, 0.332, 0], ["Sc", "8i", 0.3507, 0, 0]], "relaxed_in": "r²SCAN", "before_relaxation": {"source": "a calculated one from the Alexandria database", "space_group": "I4/mmm", "cell": {"a": 10.585, "c": 4.988}, "sites": [["La", "2a", 0, 0, 0], ["La", "8h", 0.33, 0.33, 0], ["Sc", "8i", 0.3471, 0, 0]]}}, "run_times": {"relaxation_and_ground_state": ["The learned potential PET-MAD, first guess at the structure, which DFT may not use (9 atoms): 10 s on 4 vCPUs (AMD EPYC).", "r²SCAN single point, 10 runs (9 atoms): from 13 s (160 k-points, light settings) to 3.0 min (160 k-points, spin-polarised, light settings) on 4 vCPUs (Intel Xeon), summing to 12 min.", "r²SCAN single point, 6 runs (18 atoms, spin-polarised, light settings): from 11 s (80 k-points) to 2.1 min (96 k-points) on 16 vCPUs, summing to 4.0 min.", "r²SCAN relaxation (9 atoms, 160 k-points, spin-polarised, 7 steps): 30 s on 16 vCPUs (AMD EPYC).", "r²SCAN single point with band energies (9 atoms, 320 k-points, bands at 129 k-points, spin-polarised): 22 s on 16 vCPUs (AMD EPYC).", "Together these used 2.1 vCPU-hours."]}}